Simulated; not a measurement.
{"formula": "Fr4KCl5", "space_group": "Immm", "property": "refractive index and optical absorption", "method": {"name": "r²SCAN+rVV10 by independent particles, moved to HSE06's gap, without excitons, local fields, phonons or spin–orbit coupling", "program": "dft", "known_error": "In our tests on 54 crystals with direct gaps over 1.2 eV, it missed the refractive index measured below the gap by 3% on average, while Abbe numbers were about a quarter too high, and absorption near the edge was often only half the measured."}, "notes": ["The onsets rest on HSE06's gap, which is too narrow in such halides, and leave out excitons, which lower a real edge and so take back part of that error. In our tests on five, that gap lay from 1.5 eV under the measured edge of absorption to 0.3 above it.", "The remaining notes are on the crystal's structure and ground state.", "Nearly all the compounds of Fr from which the hull is built are copies of like elements' compounds, so a missing competing phase is likelier than usual.", "The gap of a halide in r²SCAN+rVV10 is typically 25 to 35% too narrow, by our tests.", "With spin–orbit coupling a gap in r²SCAN+rVV10 is usually too narrow, so it needn't be nearer the real one than the gap without."], "caution": "Some of these results are doubtful; see the notes after them.", "values": {"refractive_index_at_long_wavelengths": 1.61, "electronic_permittivity": 2.6, "refractive_index_at_589_nm": 1.63, "birefringence_at_long_wavelengths": 0.002, "birefringence_at_589_nm": 0.003, "abbe_number": 47, "onset_of_direct_absorption_at_1_per_μm_eV": 5.77, "onset_above_band_gap_eV": 0.16, "onset_of_direct_absorption_at_10_per_μm_eV": 6.59, "direct_absorption_at_589_nm_per_μm": 0, "efficiency_of_an_ideal_solar_cell_0.5_μm_thick_by_direct_absorption_percent": 0.0}, "structure": {"cell": {"a": 4.798, "b": 6.932, "c": 24.755}, "sites": [["Fr", "4i", 0, 0, 0.1913], ["Fr", "4i", 0, 0, 0.3997], ["K", "2a", 0, 0, 0], ["Cl", "2d", 0.5, 0, 0.5], ["Cl", "4j", 0.5, 0, 0.0843], ["Cl", "4j", 0.5, 0, 0.2943]], "relaxed_in": "r²SCAN+rVV10", "starting_structure": "a guess, made by putting other elements into another crystal's structure, with its cell estimated from like compounds, by learned potentials and a fit to DFT's volumes"}, "ground_state": {"method": "r²SCAN+rVV10", "program": "dft", "energy_above_hull_meV_per_atom": 55, "magnetic_order": "none"}, "notes_on_the_results": {"notes": ["Every transition is moved up by 0.78 eV, which makes the least direct gap 5.62 eV, as in HSE06. That is also its band gap.", "The transition across r²SCAN+rVV10's least direct gap, at Γ, is weak: its Kane energy 2|p|²/m is 0.03 eV, as a mean over polarisations (0.00 along a, 0.10 along b and 0.00 along c). That is summed over the 2 transitions within about 0.03 eV of the lowest. The first transition at that point whose mean Kane energy is 1 eV or more lies 0.14 eV higher.", "The polarisations' onsets lie close together: their spread, from where one reaches 1 per μm to where all do, is 0.06 eV.", "Up to 13 eV, the mean ε₂, smoothed by 0.1 eV, has peaks of 2.3 at 8.8 eV, 3.4 at 11.0 eV and 3.6 at 12.5 eV.", "Spin–orbit coupling, which is left out, narrows the least direct gap by 0.12 eV, and may move the onsets by as much."]}, "run_times": {"this_property": ["HSE06 single point with band energies (10 atoms, 15 k-points, bands at 6 k-points): 24 s on 16 vCPUs (Intel Xeon).", "r²SCAN+rVV10 single point with independent-particle optics, 2 runs (10 atoms, 40 k-points): 59 s (1 k-point for the optics, 36 empty bands) and 9.1 min (69 empty bands, k·p interpolation between the k-points) on 4 vCPUs (Intel Xeon).", "Together these used 47 vCPU-minutes."]}}